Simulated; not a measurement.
{"formula": "BaGaPO", "space_group": "P3m1", "property": "band gap", "method": {"name": "HSE06, without phonons or spin–orbit coupling, but for the values that name the coupling", "program": "dft", "known_error": "In our tests on 150 semiconductors to which it gave 1 to 4 eV, HSE06 missed the measured gap by 0.3 eV on average, and was up to about 1 eV too narrow in ionic ones."}, "structure": {"cell": {"a": 4.032, "c": 6.189}, "sites": [["Ba", "1a", 0, 0, 0], ["Ga", "1b", "1/3", "2/3", 0.4628], ["P", "1c", "2/3", "1/3", 0.5901], ["O", "1b", "1/3", "2/3", 0.1622]], "relaxed_in": "r²SCAN", "starting_structure": "a calculated one from the Open Quantum Materials Database"}, "values": {"band_gap_eV": 2.4, "gap_type": "indirect", "valence_top_at": "Γ", "conduction_bottom_at": "M", "least_direct_gap_eV": 2.45, "least_direct_gap_at": "Γ", "band_gap_with_spin_orbit_eV": 2.38}, "ground_state": {"method": "r²SCAN", "program": "dft", "energy_above_hull_meV_per_atom": 71, "band_gap_eV": 1.98, "magnetic_order": "none"}, "notes_on_the_results": {"notes": ["The gap with spin–orbit coupling is HSE06's, less the 0.02 eV that the coupling takes from the gap in r²SCAN on this structure."]}, "run_times": {"this_property": ["HSE06 single point (4 atoms, 144 k-points): 8 s on 16 vCPUs (AMD EPYC).", "r²SCAN+SOC single point with band energies (4 atoms, 144 k-points, with a search for the band edges over many further k-points): 6 s on 16 vCPUs (AMD EPYC).", "Together these used 3.7 vCPU-minutes.", "Of these, the runs added for a study of the band edges with spin–orbit coupling (methods run: r²SCAN+SOC) used 96 vCPU-seconds.", "A calculation may also rest on runs that weren't added for it."]}}